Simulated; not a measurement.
{"formula": "Ba2La4CuPtO10", "space_group": "Cmmm", "property": "relaxed structure and formation energy", "method": {"name": "r²SCAN+U (U = 3 eV on Cu)", "program": "dft", "known_error": "On oxides, oxysalts and halides of mono- and divalent Cu in our tests, each left out of the fit of its elements' energies, it missed measured formation enthalpies by 0.02 eV per atom on average. Its competing phases and elements may have used one too. Put on one zero, their energies agreed within 0.13 meV per atom in nine of ten, but about one magnetic run in fifty ended in another state."}, "notes": ["A learned potential took the relaxation's first steps, and DFT finished it. No distortion of lower symmetry was looked for, except any that an order of spins or orbitals brings, so the crystal may be unstable against one.", "The values with spin–orbit coupling rest on a further run, with no atom moved and the spins started along c. All the others leave it out.", "The hull is built from a list of measured and predicted phases of these elements, in the same method. Most of those were relaxed by a learned potential and then loosely by DFT, which in a few left the potential's cell as it was.", "The energies of the metals with a U, and of O₂, F₂ and Cl₂, each have a shift that is fitted to measured formation enthalpies.", "A label such as La1 counts that element's sites, in the structure's order.", "Our list of phases has no other structure of this formula, so none was compared.", "The relaxed crystal is itself among the listed phases, one from the Materials Project.", "In our tests on ten oxides and oxychlorides of divalent Cu, the gap in r²SCAN with a U missed measured ones by 0.4 eV on average, and was from 1.0 too narrow to 0.4 too wide.", "With spin–orbit coupling a gap in r²SCAN+U is usually too narrow, so it needn't be nearer the real one than the gap without.", "r²SCAN+U can choose the wrong magnetic order, or give one to a crystal that really has none.", "Where Cu is beyond divalent, the gap and the moments can be false: r²SCAN with a U gave both to LaCuO₃, whose films are paramagnetic metals (Wang et al., arXiv:2504.07369, 2025)."], "caution": "Some of these results are doubtful; see the notes after them.", "structure": {"cell": {"a": 9.687, "b": 9.766, "c": 5.905}, "sites": [["Ba", "4e", 0.25, 0.25, 0], ["La", "4h", 0.1724, 0, 0.5], ["La", "4j", 0, 0.3229, 0.5], ["Cu", "2a", 0, 0, 0], ["Pt", "2b", 0.5, 0, 0], ["O", "4f", 0.25, 0.25, 0.5], ["O", "8n", 0, 0.1376, 0.2395], ["O", "8o", 0.3557, 0, 0.2437]], "relaxed_in": "r²SCAN+U (U = 3 eV on Cu)", "before_relaxation": {"source": "a calculated one from the Materials Project", "space_group": "Cmmm", "cell": {"a": 9.769, "b": 9.818, "c": 5.951}, "sites": [["Ba", "4e", 0.25, 0.25, 0], ["La", "4h", 0.1742, 0, 0.5], ["La", "4j", 0, 0.3214, 0.5], ["Cu", "2a", 0, 0, 0], ["Pt", "2b", 0.5, 0, 0], ["O", "4f", 0.25, 0.25, 0.5], ["O", "8n", 0, 0.137, 0.2419], ["O", "8o", 0.3577, 0, 0.2475]]}}, "values": {"formation_energy_eV_per_atom": -2.971, "energy_above_hull_meV_per_atom": 0, "band_gap_eV": 1.71, "gap_is_direct": false, "least_direct_gap_eV": 1.74, "density_g_per_cm3": 7.42, "volume_Å3_per_atom": 15.52, "magnetic_order": "ferromagnetic", "kind_of_order_is_decided_in_this_method": false, "net_moment_μB_per_formula_unit": 1.0, "formation_energy_with_spin_orbit_eV_per_atom": -2.971, "band_gap_with_spin_orbit_eV": 1.59, "dimensions_of_bonding": 3, "is_polar": false, "nearest_neighbours_Å": {"Cu–O": 1.95, "Pt–O": 2.01, "La–O": 2.33, "Ba–O": 2.95}, "neighbours": {"Ba": "10 O (2 at 2.95 and 8 at 3.01 Å)", "La1": "8 O (2 at 2.33, 2 at 2.55 and 4 at 2.64 Å)", "La2": "8 O (2 at 2.37, 2 at 2.52 and 4 at 2.69 Å)", "Cu": "4 O at 1.95 Å [CuO₄ square]", "Pt": "4 O at 2.01 Å [PtO₄ square]", "O1": "4 La (2 at 2.52 and 2 at 2.55 Å) and 2 Ba at 2.95 Å", "O2": "1 Cu at 1.95 Å, 3 La (1 at 2.37 and 2 at 2.64 Å) and 2 Ba at 3.01 Å", "O3": "1 Pt at 2.01 Å, 3 La (1 at 2.33 and 2 at 2.69 Å) and 2 Ba at 3.01 Å"}, "shortest_distances_of_other_pairs_Å": {"La–La": 3.34, "La–Cu": 3.39, "La–Pt": 3.42, "Ba–Cu": 3.44, "Ba–Pt": 3.44, "Ba–La": 3.88}, "lowest_mixture_of_other_formulas": [{"formula": "BaLa2CuO5", "space_group": "P4/mbm", "share_of_atoms": 0.5, "formation_energy_eV_per_atom": -2.959, "structure_is_from": "our own calculations"}, {"formula": "BaLa2PtO5", "space_group": "P4/mbm", "share_of_atoms": 0.5, "formation_energy_eV_per_atom": -2.985, "structure_is_from": "the Materials Project"}], "energy_above_that_mixture_meV_per_atom": 0}, "notes_on_the_results": {"notes": ["The lowest orders that were compared lie within 1 meV per magnetic atom of each other, so in this method the crystal would order only below about 10 K, if at all, unless other pairs of spins couple more strongly.", "The formation energy is relative to bcc Ba, double hcp La, Cu's fitted energy, fcc Pt and O₂'s fitted energy.", "The magnetic order is undecided, since the lowest states are too close to rank with confidence.", "Occupations of the d shells' natural orbitals, out of 1 for each spin, with U = 3 eV on Cu: Cu, majority 1.00 × 2, 0.99 × 2, 0.97 and minority 1.00 × 2, 0.99, 0.96, 0.43.", "The electrons with a U may settle in several states, and this is the lowest that a search found in this cell.", "The band gap is indirect, from the zone-boundary point k = (0, 1, 0.5) to Γ. Both edges of the gap belong to the minority spin. The least direct gap within one spin lies at a point near k = (0, 0.67, 0.5). Here k is in the reciprocal axes of the conventional cell."]}, "run_times": {"relaxation_and_ground_state": ["r²SCAN+U single point, 8 runs: from 8 s (18 atoms, 16 k-points, spin-polarised, light settings) to 32 s (36 atoms, 16 k-points, spin-polarised, light settings) on 4 vCPUs, summing to 2.7 min.", "r²SCAN+U single point, 5 runs (spin-polarised): from 9 s (18 atoms, 32 k-points) to 43 s (36 atoms, 64 k-points) on 16 vCPUs, summing to 1.8 min.", "r²SCAN+U search for the lowest filling of the orbitals (18 atoms, 3×3×3 k-mesh, spin-polarised, light settings): 5 s on 16 vCPUs (AMD EPYC).", "r²SCAN+U search for the lowest filling of the orbitals (18 atoms, 3×3×3 k-mesh, spin-polarised, light settings): 12 s on 4 vCPUs (AMD EPYC 9R45).", "r²SCAN+U relaxation (18 atoms, 32 k-points, spin-polarised, 5 steps): 34 s on 4 vCPUs (Intel Xeon 6975P-C).", "r²SCAN+U single point with band energies (18 atoms, 128 k-points, bands at 55 k-points, spin-polarised): 4 s on one H100 GPU.", "r²SCAN+U single point with band energies, 2 runs (18 atoms, spin-polarised): 22 s (24 k-points, bands at 14 k-points) and 49 s (128 k-points, bands at 49 k-points) on 4 vCPUs.", "r²SCAN+U+SOC single point with band energies, 2 runs (18 atoms, 24 k-points): 67 s (bands at 14 k-points) and 9.3 min (with a search for the band edges over many further k-points) on 16 vCPUs (AMD EPYC).", "Together these used 3.6 vCPU-hours and 4 s of an H100."]}}